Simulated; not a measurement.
{"film": "amorphous In–Ga–Zn oxide (In:Ga:Zn = 2:3:1)", "defect": "two H in an oxygen vacancy", "method": "Plane-wave PAW DFT in VASP 6.6.1, with the potentials In_d, Ga_d_GW, Zn, O and H, at 450 eV, in a periodic amorphous cell of about 72 metal atoms, made self-consistent at the one k-point (¼, ¼, ¼). Each run begins with a rough one in PBEsol, which in a charged cell gives a BRMIX warning, as it starts from neutral atoms. Every run is a single point at a structure that r²SCAN relaxed in our DFT code, in a cell that a learned potential had quenched. A defect's structure is a minimum from a search about one site. It needn't be the lowest there, nor its charge the stable one. The cell has one defect for about 100 O, and a uniform background cancels any charge. Its O are matched to the perfect film's by the least movement, which also names any vacant site, and a distance from the defect is from the nearest of that site and its H. r²SCAN and LAK are meta-GGAs, and HSE06 is a screened hybrid. A quadrupole coupling, as NMR sees it, is C_Q = eQV_zz/h, where V_zz is the largest principal value in size of the electric field gradient at the nucleus, with the atoms at rest and no spin. η is that tensor's asymmetry, from 0 to 1, and near 1 the sign of C_Q means little. Q is 2.85783 for ²H, −25.58 for ¹⁷O, 772 for ¹¹⁵In, 107 for ⁷¹Ga and 122 for ⁶⁷Zn, in mb (Pyykkö, Mol. Phys. 116, 1328, 2018), the last good to 8%. The cores are frozen, so their polarisation is left out. The atoms described are any H, any hydroxyl's O, the nearest metal to any H on metal and, where electrons are trapped, the nearby metal or pair of metals whose spheres gain most s electrons in r²SCAN. Beside an H, those must also match the metals that hold the electrons in our DFT code. If that leaves no O or no metal, the most changed one is added, which is that within 4 Å whose 1s level the defect moves most, up or down. In, Ga and Zn count as bonded to O within 2.65, 2.35 and 2.5 Å, and to H within 2.45, 2.2 and 2.25, and H to O within 1.3.", "film's_making": "The film is modelled by 8 cubic, periodic and stoichiometric cells of 174 atoms, with no surface and no hydrogen of their own. A learned potential cooled each from a melt, at 10 K/ps from 1,900 to 700 K, at no pressure. r²SCAN relaxed the cells to zero pressure, though a cube keeps a shear stress of about 1 GPa, and aged them: it put a vacancy (neutral, and +2) or a proton at each O, or a hydride beside each metal atom, relaxed, undid that and relaxed again, and kept any form that was over 0.04 eV lower with no O–O or metal–metal bond. A wider search can still find lower ones. A sputtered or ALD film isn't made so, and its structure may differ.", "known_errors": "Against PySCF's r²SCAN with all electrons in 11 small molecules, the gradients at In, Ga and Zn were on average 10 to 12% too small with the usual potentials, and 2 to 4% with semicore ones, which free the next s and p shells. With either they were about 4% too small at O, and 3% too large at H. In four cells of amorphous InGaZnO₄, semicore potentials raised In's by 10%, Ga's by 9% and Zn's by 4%. No value here is corrected for that. In five defects' cells with the usual potentials, a cutoff of 600 eV or four k-points moved an element's in r²SCAN by under 1% on average. No larger cell was tried, and no second code has repeated a film.", "lab_check": "Against seven measured couplings of Zn, Ga and O in crystalline oxides and hydroxides, r²SCAN's median miss was 20%, which misses our bar of 15%, LAK's 20% and HSE06's 18%. r²SCAN's were 20 to 26% too small at three Ga, 43% at the one Zn, and up to 17% too large at three O. With semicore potentials, which we tried afterwards, its median miss was 18%. We found none at In or H, or in a film.", "series": "Quadrupole couplings: pairs of H in oxygen vacancies in amorphous In–Ga–Zn oxide (In:Ga:Zn = 2:3:1)", "cell": {"name": "cell 5, site 104", "atoms_with_no_defect": "In24 Ga36 Zn12 O102", "side_Å": 12.95, "film's_density_g/cm³": 5.81}, "charge": "+2", "hydrogen_is": "one H on metal and a hydroxyl", "metals_about_the_vacant_site_in_the_perfect_film": "InGa2", "atoms_within_4_Å_of_the_defect_or_described_below,_by_their_numbers_in_this_cell,_xyz_in_Å": "the vacant site: -0.23 -0.21 0.27; H 173: 0.00 0.00 0.00; H 174: -0.51 -1.22 -2.31; O 119: -0.66 -2.17 -2.16; Ga 48: 1.63 0.11 -0.15; In 6: -1.81 0.94 -0.54; O 87: -0.87 1.19 -2.71; Ga 45: -1.16 -2.53 0.07; O 146: -2.44 -1.16 -0.47; Zn 67: -0.67 -2.94 -4.25; Zn 64: -0.18 0.38 -4.53; In 1: 1.51 -3.09 -1.77; O 131: 2.40 0.25 1.50; O 96: 2.08 1.73 -0.88; In 18: -3.09 -2.42 -2.27; O 163: -1.00 -1.31 -5.14; O 118: -1.66 -2.14 1.85; O 111: 1.60 -0.05 -3.90; O 140: -0.73 2.80 -0.36; O 108: 2.44 -1.25 -1.06; O 172: 0.58 -3.05 0.14; O 105: -2.79 0.93 1.56; O 125: 1.30 -3.19 -3.87; In 5: -1.19 1.06 2.95; O 169: 0.05 -0.48 3.57; O 75: -3.56 -1.23 -3.84; In 7: 0.63 2.62 -2.11; Ga 32: 1.77 -0.19 3.14; O 109: -2.27 -3.88 -0.67; O 97: -2.25 -4.11 -3.53; In 12: -3.55 -1.32 1.47; O 137: 0.14 2.57 2.76; Zn 65: 0.20 3.61 1.15; Ga 34: -2.62 1.87 -3.43; Ga 40: -2.83 -0.66 -5.41; In 3: 2.47 -1.72 -4.84", "about_this_form": ["The perfect film here is a lower form of the cell, to which the search for this defect led."], "nuclei": [{"nucleus": "²H of atom 173", "is": "an H on metal", "neighbours_(and_how_many_O_each_metal_has)": "Ga at 1.64 Å (3 O), In at 2.11 Å (5 O); nearest O at 2.74 and 2.84 Å", "C_Q_MHz": {"r²SCAN": 0.07, "LAK": 0.073, "HSE06": 0.072}, "η": {"r²SCAN": 0.11, "LAK": 0.11, "HSE06": 0.11}}, {"nucleus": "²H of atom 174", "is": "a hydroxyl's H", "neighbours_(and_how_many_O_each_metal_has)": "nearest O at 0.971 and 2.47 Å; its O has Zn at 2.23 Å (5 O), Ga at 2.32 Å (5 O), In at 2.39 Å (6 O), In at 2.45 Å (6 O)", "C_Q_MHz": {"r²SCAN": 0.287, "LAK": 0.287, "HSE06": 0.288}, "η": {"r²SCAN": 0.01, "LAK": 0.01, "HSE06": 0.01}}, {"nucleus": "¹⁷O of atom 119", "is": "a hydroxyl's O", "neighbours_(and_how_many_O_each_metal_has)": "Zn at 2.23 Å (5 O), Ga at 2.32 Å (5 O), In at 2.39 Å (6 O), In at 2.45 Å (6 O); H at 0.971 Å", "from_the_defect_Å": 0.97, "in_the_perfect_film": "Ga at 2.00 Å (6 O), Zn at 2.09 Å (5 O), In at 2.23 Å (6 O), In at 2.32 Å (6 O)", "moved_from_there_Å": 0.22, "in_the_perfect_film_in_r²SCAN": {"C_Q_MHz": 4.81, "η": 0.32}, "C_Q_MHz": {"r²SCAN": -6.46, "LAK": -6.82, "HSE06": -6.42}, "η": {"r²SCAN": 0.28, "LAK": 0.27, "HSE06": 0.29}}, {"nucleus": "⁷¹Ga of atom 48", "is": "the nearest metal to an H on metal", "neighbours": "O at 1.82, 1.83 and 1.83 Å; H at 1.64 Å; nearest metal Ga at 3.14 Å", "from_the_defect_Å": 1.64, "in_the_perfect_film": "O at 1.84, 1.84, 1.85 and 1.85 Å; nearest metal Ga at 3.17 Å", "moved_from_there_Å": 0.1, "in_the_perfect_film_in_r²SCAN": {"C_Q_MHz": 5.4, "η": 0.91}, "C_Q_MHz": {"r²SCAN": 6.9, "LAK": 7.0, "HSE06": 7.3}, "η": {"r²SCAN": 0.99, "LAK": 0.97, "HSE06": 0.96}}], "other_atoms_within_4_Å": {"columns": "the atom (and its neighbours), its distance from the defect in Å, C_Q in MHz in the perfect film in r²SCAN, the same here in r²SCAN, LAK and HSE06, and η here in r²SCAN", "rows": ["In 6 (5 O and 1 H, was 6 O) 2.11 315 237 235 248 0.32", "O 87 (In2GaZn) 2.47 -2.69 2.23 -2.11 2.34 0.96", "Ga 45 (5 O, was 6 O) 2.51 22.4 22.6 22.8 23.5 0.99", "O 146 (In3Ga) 2.51 0.98 -1.62 -1.49 -1.71 0.37", "Zn 67 (5 O) 2.60 14.5 -13.9 -14.2 -14.6 0.89", "Zn 64 (5 O) 2.76 19.2 16.8 17.2 16.9 0.91", "In 1 (6 O) 2.80 174 -187 -186 -196 0.47", "O 131 (Ga2Zn) 2.84 5.37 5.58 5.16 5.80 0.25", "O 96 (InGaZn) 2.84 5.39 5.27 4.95 5.45 0.23", "In 18 (6 O) 2.85 -201 -254 -253 -269 0.43", "O 163 (InGaZn2) 2.87 -1.68 -1.68 -1.59 -1.70 0.39", "O 118 (InGa2) 2.88 4.33 4.19 3.87 4.40 0.47", "O 111 (InGaZn) 2.88 4.65 4.40 4.10 4.57 0.19", "O 140 (In3Zn) 2.91 -1.68 -2.26 -2.09 -2.35 0.73", "O 108 (InGa2) 2.94 5.88 6.00 5.60 6.24 0.13", "O 172 (In2Ga) 2.95 5.43 5.32 4.93 5.57 0.49", "O 105 (In3Ga) 3.08 -3.17 -2.70 -2.60 2.80 1.00", "O 125 (In3Zn) 3.09 -1.09 -1.55 -1.48 1.65 0.94", "In 5 (4 O) 3.12 192 196 192 206 0.73", "O 169 (In2Ga) 3.32 5.47 5.40 5.07 5.61 0.26", "O 75 (InGaZn) 3.41 -5.47 -5.54 -5.18 -5.86 0.67", "In 7 (5 O) 3.42 175 176 173 183 0.65", "Ga 32 (4 O) 3.50 -19.8 -17.5 -17.5 -18.4 0.67", "O 109 (In2GaZn) 3.59 1.99 -2.87 -2.72 -2.95 0.41", "O 97 (In2GaZn) 3.59 -2.99 -2.68 -2.56 -2.81 0.91", "In 12 (6 O) 3.70 261 239 238 253 0.83", "O 137 (InGaZn) 3.75 3.87 3.97 3.69 4.14 0.96", "Zn 65 (4 O) 3.79 27.3 26.3 26.8 26.5 0.38", "Ga 34 (5 O) 3.91 18.1 18.5 18.6 19.0 0.24", "Ga 40 (5 O) 3.91 -13.3 -13.7 -13.9 -14.3 0.21", "In 3 (5 O) 3.94 199 219 216 235 0.47"]}, "run_times": ["r²SCAN ground state, with core levels and field gradients, in VASP, 2 runs (174 to 175 atoms): 513 to 680 s each on 16 vCPUs (AMD EPYC, Intel Xeon).", "LAK ground state, with core levels and field gradients, in VASP (175 atoms): 775 s on 16 vCPUs (Intel Xeon).", "HSE06 ground state, with core levels and field gradients, in VASP (175 atoms): 4,164 s on 16 vCPUs (Intel Xeon)."]}